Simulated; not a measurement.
{"formula": "Bi2O2Te0.625Se0.375", "space_group": "I4/mmm", "property": "random alloy", "of": {"alloy": "Bi2O2Te1-xSex", "x": 0.375}, "method": {"name": "r²SCAN on a special quasirandom cell of 120 atoms, at 0 K and without the entropy of mixing; the gap is HSE06's without spin–orbit coupling, self-consistent on one k-point, plus what a dense mesh adds in the end members, and with degenerate band edges averaged", "program": "The DFT code, and icet 4.0 for the arrangement", "known_error": "In our tests on 56 compounds of Tl, Pb or Bi, HSE06 without spin–orbit coupling missed the measured gap by 0.5 eV on average, and was usually too wide."}, "notes": ["Our list of phases has no other structure of this formula, so none was compared.", "Coordinates of k are in the reciprocal axes of the conventional cell."], "caution": "Some of these results are doubtful; see the notes after them.", "values": {"band_gap_eV": 0.75, "band_gap_with_spin_orbit_eV": null, "gap_type": "indirect", "valence_top_at": "near k = (0.52, 0, 0)", "conduction_bottom_at": "Γ", "least_direct_gap_at_the_points_calculated_eV": 1.88, "gaps_to_the_conduction_edge_at_other_points_eV": {"zone-boundary point k = (0.5, 0.5, 0)": 0.95}, "bowing_at_this_x_eV": null, "end_members_gaps_in_this_structure_eV": {"Bi2O2Te": 0.3, "Bi2O2Se": 1.09}, "mixing_energy_meV_per_atom": 5.3, "interaction_parameter_eV_per_shared_site": 0.112, "formation_energy_eV_per_atom": -0.984, "density_g_per_cm3": 9.3, "volume_Å3_per_atom": 19.97, "volume_above_vegards_law_percent": 1.5}, "structure": {"cell": {"a": 3.966, "c": 12.699}, "sites": [["Bi", "4e", 0, 0, 0.3475], ["O", "4d", 0, 0.5, 0.25], [{"Te": 0.625, "Se": 0.375}, "2a", 0, 0, 0]], "relaxed_in": "r²SCAN", "starting_structure": "one between the relaxed Bi2O2Te and Bi2O2Se, both begun in the structure of Bi2O2Te, which is a calculated one from the Materials Project"}, "ground_state": {"method": "r²SCAN", "program": "dft", "energy_above_hull_meV_per_atom": 5}, "notes_on_the_results": {"notes": ["The cell didn't keep the structure that is given, since the atoms of one kind of site moved 0.09 Å together, so its values are those of a distorted form.", "The gap lies 0.1 eV above the line between the end members', which may come from a distortion that they weren't free to make, or from so small a cell's lack of the clusters that would narrow it.", "The gap with spin–orbit coupling has no value, since an end member's gap in r²SCAN is too narrow for the coupling's change to be told. Taken as it stands, the coupling's change of −0.24 eV would give 0.51 eV.", "The bowing has no value, since the cell left the end members' symmetry. Taken as they stand, the gaps would give −0.57 eV.", "The structure is the supercell's average, in Bi2O2Te's symmetry, and the atoms lie up to 0.29 Å from its sites. A learned potential took the relaxation's first steps, and DFT finished it.", "The formation energy is relative to rhombohedral Bi, O₂ molecules, trigonal Se and trigonal Te."]}, "run_times": {"this_property": ["r²SCAN single point, 7 runs (5 atoms): from 3 s (147 k-points) to 9 s (192 k-points) on 4 vCPUs (AMD EPYC), summing to 42 s.", "r²SCAN relaxation, 4 runs (5 atoms): from 7 s (200 k-points, 5 steps) to 9 s (400 k-points, 3 steps) on 4 vCPUs (AMD EPYC), summing to 32 s.", "r²SCAN relaxation (120 atoms, 2×2×2 k-mesh, 12 steps): 7.9 min on 16 vCPUs (AMD EPYC).", "r²SCAN single point with band energies, 6 runs (5 atoms): from 5 s (24 k-points, bands at 6 k-points) to 9 s (243 k-points, bands at 129 k-points) on 4 vCPUs (AMD EPYC), summing to 40 s.", "r²SCAN single point with band energies (120 atoms, 1 k-point, bands at 11 k-points): 97 s on 16 vCPUs (AMD EPYC).", "r²SCAN+SOC single point with band energies, 3 runs (5 atoms): from 8 s (147 k-points, bands at 9 k-points) to 10 s (24 k-points, bands at 6 k-points) on 4 vCPUs (AMD EPYC), summing to 27 s.", "The learned potential PET-MAD, first guess at the structure, which DFT may not use (5 atoms): 16 s on 4 vCPUs (AMD EPYC).", "The learned potential PET-MAD, relaxations of the shaken end members, with the choice of their supercell (120 atoms): 65 s on 4 vCPUs (AMD EPYC).", "HSE06 single point with band energies, 4 runs (5 atoms, bands at 6 k-points): from 16 s (24 k-points) to 20 s (147 k-points) on 16 vCPUs (AMD EPYC), summing to 70 s.", "icet and the learned potential PET-MAD, search for a special quasirandom structure, and its relaxation to start DFT from (120 atoms): 1.7 min on 4 vCPUs (AMD EPYC).", "HSE06 single point with unfolded bands (120 atoms, 1 k-point, bands at 4 k-points): 80 min on 32 vCPUs (AMD EPYC).", "Together these used 46 vCPU-hours.", "Of these, the runs added for a random alloy's supercell (methods run: r²SCAN, a learned potential, HSE06, r²SCAN+SOC) used 46 vCPU-hours.", "A calculation may also rest on runs that weren't added for it.", "Its runs, timed or not, include those on its pure end members."]}}